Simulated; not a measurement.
{"formula": "Au2Ga2SeS3", "space_group": "C2", "property": "Raman spectrum", "method": {"name": "harmonic modes at Γ, from force constants, Born charges and Raman tensors by perturbation theory in r²SCAN, with Placzek's formula for a powder's areas at 532 nm and 300 K, off resonance", "program": "The DFT code, with our own scripts for the modes, their symmetries and their areas", "known_error": "In our tests on 40 insulators, half of 110 measured Raman lines were met within 1.4%, and nine in ten within 7%; the line of largest area was the one that is measured strongest in 8 of 10 crystals (whose spectra we took from memory), and no efficiency was set against a measured one."}, "notes": ["Strongest means of largest area. Widths aren't calculated, and a narrow line may stand taller.", "A mode whose frequency is imaginary or zero has no Raman strength.", "Only a few kinds of bond are examined in naming a mode's motion, so it may also stretch others.", "A negative frequency is an imaginary one.", "Stability away from Γ wasn't calculated.", "The values leave out spin–orbit coupling.", "The remaining notes are on the crystal's structure and ground state.", "The gap in r²SCAN is typically 20 to 30% too narrow, by our tests."], "caution": "Some of these results are doubtful; see the notes after them.", "values": {"lines_allowed_by_symmetry": 21, "strongest_line_cm-1": 212, "strongest_line_percent_of_area": 24, "strongest_line_efficiency_1e-9_per_cm_per_sr": 2600, "total_efficiency_1e-9_per_cm_per_sr": 11000, "lines": [{"frequency_cm-1": -12, "symmetry": "B", "area_percent_of_strongest": null, "kinetic_energy_and_motion": "Au 92%"}, {"frequency_cm-1": 34, "symmetry": "A", "area_percent_of_strongest": null, "kinetic_energy_and_motion": "Au 92%"}, {"frequency_cm-1": 59, "symmetry": "B", "area_percent_of_strongest": 71, "kinetic_energy_and_motion": "Au 48%, Ga 26%, Se 16%"}, {"frequency_cm-1": 61, "symmetry": "A", "area_percent_of_strongest": 96, "kinetic_energy_and_motion": "Au 60%, Ga 18%"}, {"frequency_cm-1": 82, "symmetry": "A", "area_percent_of_strongest": 63, "kinetic_energy_and_motion": "Au 64%, Ga 18%, S 16%"}, {"frequency_cm-1": 89, "symmetry": "B", "area_percent_of_strongest": 11, "kinetic_energy_and_motion": "Se 70%, Ga 21%"}, {"frequency_cm-1": 98, "symmetry": "B", "area_percent_of_strongest": 3, "kinetic_energy_and_motion": "Ga 41%, Se 30%, Au 22%"}, {"frequency_cm-1": 125, "symmetry": "A", "area_percent_of_strongest": 14, "kinetic_energy_and_motion": "Ga 54%, Se 30%"}, {"frequency_cm-1": 132, "symmetry": "B", "area_percent_of_strongest": 17, "kinetic_energy_and_motion": "Ga 59%, S 35%"}, {"frequency_cm-1": 146, "symmetry": "A", "area_percent_of_strongest": 14, "kinetic_energy_and_motion": "Ga 59%, S 34%"}, {"frequency_cm-1": 212, "symmetry": "A", "area_percent_of_strongest": 100, "kinetic_energy_and_motion": "S 54%, Ga 22%, Se 15%"}, {"frequency_cm-1": 238, "symmetry": "A", "area_percent_of_strongest": 2, "kinetic_energy_and_motion": "Ga 49%, S 27%, Se 21%"}, {"frequency_cm-1": 245, "symmetry": "B", "area_percent_of_strongest": 4, "kinetic_energy_and_motion": "Se 54%, Ga 36%"}, {"frequency_cm-1": 251, "symmetry": "B", "area_percent_of_strongest": 9, "kinetic_energy_and_motion": "S 54%, Ga 36%"}, {"frequency_cm-1": 293, "symmetry": "A", "area_percent_of_strongest": 1, "kinetic_energy_and_motion": "S 69%, Ga 30%; stretches Ga–S"}, {"frequency_cm-1": 312, "symmetry": "B", "area_percent_of_strongest": "<1", "kinetic_energy_and_motion": "S 86%; stretches Ga–S"}, {"frequency_cm-1": 337, "symmetry": "B", "area_percent_of_strongest": "<1", "kinetic_energy_and_motion": "S 87%; stretches Ga–S"}, {"frequency_cm-1": 339, "symmetry": "A", "area_percent_of_strongest": "<1", "kinetic_energy_and_motion": "S 82%; stretches Ga–S"}, {"frequency_cm-1": 350, "symmetry": "B", "area_percent_of_strongest": "<1", "kinetic_energy_and_motion": "S 83%; stretches Au–S"}, {"frequency_cm-1": 368, "symmetry": "A", "area_percent_of_strongest": 2, "kinetic_energy_and_motion": "S 87%; stretches Ga–S"}, {"frequency_cm-1": 377, "symmetry": "B", "area_percent_of_strongest": 3, "kinetic_energy_and_motion": "S 95%; stretches Au–S"}], "optical_modes_by_where_symmetry_allows_them": {"Raman and infrared": "10A + 11B"}, "mean_electronic_permittivity": 7.57}, "structure": {"cell": {"a": 11.55, "b": 5.893, "c": 5.973, "beta": 118.02}, "sites": [["Au", "4c", 0.1381, 0, 0.9111], ["Ga", "4c", 0.1252, 0.6485, 0.3645], ["Se", "2a", 0, 0.4197, 0], ["S", "2b", 0, 0.8687, 0.5], ["S", "4c", 0.2265, 0.3803, 0.6779]], "relaxed_in": "r²SCAN", "starting_structure": "a calculated one from the Open Quantum Materials Database"}, "ground_state": {"method": "r²SCAN", "program": "dft", "energy_above_hull_meV_per_atom": 100, "magnetic_order": "none"}, "notes_on_the_results": {"notes": ["Its lines under 50 cm⁻¹ aren't counted among the strongest, in the shares or in the efficiencies. They lie close to the laser's own line, and their areas go nearly as the inverse square of an unsure frequency. As calculated, and in percent of the strongest line above 50 cm⁻¹, the area is 122 at 34 cm⁻¹.", "The line at 61 cm⁻¹ is 96% as strong as the strongest, so a small error could make them change places.", "In the vibration at 212 cm⁻¹, with the largest move of an atom taken as 0.1 Å, the first-order changes of length include −0.01 to +0.05 Å for Ga–S (2.30 to 2.35 Å long, and changing most at 2.31), −0.04 to +0.03 Å for Au–S (2.32 to 2.34 Å long) and +0.06 Å for Ga–Se (2.39 Å long).", "For the three strongest lines above 50 cm⁻¹, the sites with at least 15% of the kinetic energy are: S2 (45%), Ga (22%) and Se (15%) in the A line at 212 cm⁻¹; Au (60%) and Ga (18%) in the A line at 61 cm⁻¹; Au (48%), Ga (26%) and Se (16%) in the B line at 59 cm⁻¹. An element's sites are numbered in the structure's order.", "With a least direct gap of only 1.94 eV in r²SCAN, the Raman strengths are rough, and in our test a gap of 1.2 eV gave ZnO the wrong strongest line. They grow fast as a gap narrows, so any error in the gap shows in them, and a laser of 2.33 eV that is near the real gap, or above it, gives other strengths, by resonance.", "The lowest frequency is too near zero to tell whether the crystal would distort, since for such a vibration a real one under 20 cm⁻¹ can't be told from an imaginary one.", "Polar modes are given at their transverse frequencies, with only the Raman area that is scattered within about 15 cm⁻¹ of those. Their longitudinal and oblique waves scatter at other frequencies, up to 384 cm⁻¹, and are left out of the lines, the total and the shares.", "The remaining notes are on the crystal's structure and ground state.", "The crystal's relaxation moved far from the starting structure."]}, "run_times": {"this_property": ["r²SCAN DFPT Γ-point phonons, permittivity and Born charges with their ground state (8 atoms, 96 k-points, 216-point k-mesh for the density and further k-points of its own for the field's response): 49 s on 16 vCPUs (AMD EPYC).", "r²SCAN DFPT Γ-point phonons with their ground state (8 atoms, 300 k-points): 92 s on 16 vCPUs (Intel Xeon).", "r²SCAN DFPT Raman tensors and χ⁽²⁾ with their ground state (8 atoms, 4×4×4 k-mesh, 8×8×8 k-mesh for the density and further k-points of its own for the field's response): 7.3 min on 16 vCPUs (Intel Xeon).", "Together these used 2.6 vCPU-hours."]}}